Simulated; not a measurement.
{"formula": "SrPdCuSbAs", "space_group": "P4/nmm", "property": "orbital make-up of the electronic states", "method": {"name": "r²SCAN, with Löwdin's projections of the states", "program": "our DFT code", "known_error": "In our tests on 61 crystals, our DFT code and VASP agreed within 0.05 eV on a centre and 1 point on a share nine times in ten, but another choice of orbitals often changes a share by 10 to 60% of itself, and typically moves a centre by 0.1 eV, or by 0.3 for an early metal's d and 0.7 for a metal's p."}, "notes": ["Our DFT code projects the states on free atoms' orbitals, made orthogonal by Löwdin's method, and our own script averages over energy, so counts and shares are approximate.", "A shell's centre is the mean energy of the middle 80% of its filled states, over all its element's atoms, and its marks are the means around their 10% and 90% points. Its count includes its share of the bonds, so a formally empty shell has one too.", "Energies are from the Fermi level, and states are counted down to −12 eV, or −17 for Sb 5s, Sb 5p, As 4s and As 4p. A shell may have gaps between its marks, so its centre is a mean and needn't be a level. Weight in a distant band can pull a mark far out, and the centre too.", "Densities of states are of both spins, and are converged to about 5%, except beside narrow peaks and in dips. Those at the Fermi level are averaged over about 0.1 eV, so beside a steep edge they take in its tail.", "The rest of the states lies in shells that aren't named, such as most elements' outer s, or in no orbital, as between the atoms. Most metals' empty p shells aren't projected on, so their neighbours' counts and shares take in part of that weight.", "The empty d shell of Sr is projected on for the shares, and not for the counts.", "The d shell of Sr is wide enough to take in part of the neighbours' states, so its weight at the Fermi level can be too high.", "These states are calculated without spin–orbit coupling, which would split Sb 5p."], "structure": {"origin_choice": 2, "cell": {"a": 4.515, "c": 10.458}, "sites": [["Sr", "2c", 0.25, 0.25, 0.262], ["Pd", "2c", 0.25, 0.25, 0.6097], ["Cu", "2a", 0.75, 0.25, 0], ["Sb", "2c", 0.25, 0.25, 0.8659], ["As", "2b", 0.75, 0.25, 0.5]], "relaxed_in": "r²SCAN", "starting_structure": "a calculated one from the Open Quantum Materials Database"}, "values": {"filled_shells": {"Pd 4d": {"electrons_per_atom": 9.3, "centre_eV": -3.63, "lower_mark_eV": -5.3, "upper_mark_eV": -1.8}, "Cu 3d": {"electrons_per_atom": 9.8, "centre_eV": -3.01, "lower_mark_eV": -3.9, "upper_mark_eV": -2.0}, "Sb 5s": {"electrons_per_atom": 1.7, "centre_eV": -9.73, "lower_mark_eV": -10.5, "upper_mark_eV": -5.2}, "Sb 5p": {"electrons_per_atom": 4.3, "centre_eV": -2.99, "lower_mark_eV": -5.1, "upper_mark_eV": -0.7}, "As 4s": {"electrons_per_atom": 1.7, "centre_eV": -11.11, "lower_mark_eV": -12.7, "upper_mark_eV": -4.0}, "As 4p": {"electrons_per_atom": 3.7, "centre_eV": -3.57, "lower_mark_eV": -6.0, "upper_mark_eV": -0.7}}, "states_at_the_fermi_level_per_eV_per_atom": 0.28, "mean_states_per_eV_per_atom_in_ranges_from_the_fermi_level": {"−1.5 to 0 eV": 0.49, "−0.3 to 0 eV": 0.34, "0 to 0.3 eV": 0.3, "0 to 1.5 eV": 0.26}, "shares_at_the_fermi_level_percent": {"Sb 5p": 30, "As 4p": 25, "Pd 4d": 16, "Sr 4d": 12, "Cu 3d": 9, "As 4s": 2, "Sb 5s": 1, "the rest": 6}, "states_at_the_fermi_level_per_eV_per_atom_of_its_element": {"Sr 4d": 0.16, "Pd 4d": 0.23, "Cu 3d": 0.12, "Sb 5s": 0.017, "Sb 5p": 0.41, "As 4s": 0.026, "As 4p": 0.35}}, "ground_state": {"method": "r²SCAN", "program": "our DFT code", "energy_above_hull_meV_per_atom": 45, "magnetic_order": "none"}, "notes_on_the_results": {"notes": ["Within 1.5 eV of the Fermi level the density of states, per eV and atom and averaged over about 0.1 eV, is highest (0.63) at −1.30 eV. Within 1.5 eV of the Fermi level it is lowest (0.16) at +1.45 eV."]}, "run_times": {"this_property": ["Our DFT code, r²SCAN single point with density of states, 2 runs (10 atoms, 256 k-points, 1,575-point k-mesh for the density of states): 21 to 23 s each on 16 vCPUs.", "Of these, the runs added for the analysis of the shells (methods run: r²SCAN) used 5.6 vCPU-minutes.", "Of these, the runs added for the analysis of the Fermi level (methods run: r²SCAN) used 6.1 vCPU-minutes.", "A calculation may also rest on runs that weren't added for it."]}}